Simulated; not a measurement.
{"formula": "LaNbPO", "space_group": "P4/nmm", "property": "Bader charges", "method": {"name": "r²SCAN, with Bader's analysis of the density", "program": "our DFT code", "known_error": "In our tests on over 100 crystals, our DFT code's and VASP's mean charges of an element differed by 0.01 e in the median, and by about 0.3 e at most, in perchlorates, where our DFT code's match a calculation with all the electrons."}, "notes": ["A Bader charge is not an oxidation state: in a salt it's usually smaller, and in an alloy it also counts how the atoms share the space.", "Our own script averages the atoms' charges, and gives any maximum of the density on a bond between two like atoms of a non-metal or metalloid to those atoms.", "Electrons between the atoms, as in an electride, count as an atom's unless the density has a maximum there."], "structure": {"origin_choice": 2, "cell": {"a": 4.046, "c": 9.265}, "sites": [["La", "2c", 0.25, 0.25, 0.367], ["Nb", "2a", 0.75, 0.25, 0], ["P", "2c", 0.25, 0.25, 0.8289], ["O", "2b", 0.75, 0.25, 0.5]], "relaxed_in": "r²SCAN", "starting_structure": "a calculated one from the Open Quantum Materials Database"}, "values": {"mean_charges_e": {"La": 2.0, "Nb": 0.88, "P": -1.54, "O": -1.34}, "mean_basin_volumes_Å3": {"La": 19.6, "Nb": 16.8, "P": 26.2, "O": 13.2}}, "ground_state": {"method": "r²SCAN", "program": "our DFT code", "energy_above_hull_meV_per_atom": 65, "magnetic_order": "none"}, "run_times": {"this_property": ["Our DFT code, r²SCAN single point with Bader charges (8 atoms, 576 k-points): 17 s on 4 vCPUs (AMD EPYC)."]}}